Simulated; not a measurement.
{"subject": "Diffusion of one F adatom on Ir(100)", "series": ["Adatoms on Ir(100), in which the adatom changes", "F adatoms on metals' fcc (100) faces, in which the substrate's metal changes"], "substrate": "The cell has Ir₈₀ and one adatom, in 10.84 × 10.84 Å at 90°, and is 23.2 Å high. It was cut from the fcc crystal (a = 3.834 Å in r²SCAN+rVV10), with close-packed rows along x, and its lowest 32 atoms are held. The clean slab was relaxed in each semilocal method, also from one random shake, which found nothing lower by over 0.02 eV. No other reconstruction was tried, whatever the real face does.", "method": {"r²SCAN+rVV10": "Plane-wave PAW in the DFT code, with a cutoff of 570 eV (the middle of a smooth one), 3 × 3 k-points centred on Γ, Gaussian smearing of 0.15 eV extrapolated to zero, and a dipole correction. Sites and saddles were run without spin, unless a test of each found a lower magnetic state. Each site and saddle is converged to 0.03 eV/Å on DFT's own forces, and each saddle's DFT curvature along its path is negative or nearly zero, unless a doubt says otherwise. Forces had an SCF tolerance of 1e-6 eV an atom, which is looser than the default. Each energy had the default, and the program's search for lower electronic states.", "PBEsol": "Converged in the same way at its own lattice constant (-0.1%), with a cutoff of 510 eV. Its points began at r²SCAN+rVV10's, and it had no search of its own for other sites or paths.", "RPBE": "Converged in the same way at its own lattice constant (+1.4%), with a cutoff of 510 eV. Its points began at r²SCAN+rVV10's, and it had no search of its own for other sites or paths.", "search": "The learned potential PET-MAD-S v1.6.0, corrected to this case's 11 r²SCAN+rVV10 points, proposed the structures. From 5 unlike places it found 2 sites and traced 2 paths between sites. Exchange with the surface's atoms isn't covered. Every energy here is DFT's, but which sites a saddle joins, and the stability of each point in other directions, rest on that corrected potential.", "left_out": "The energies have no zero-point or thermal part, and no spin–orbit coupling. The cell is neutral, and the surface has no defects but those named."}, "known_errors": ["Against 87 measured barriers on flat faces, mostly of metals, r²SCAN+rVV10's median error is 26% (0.08 eV), more often too high than too low, which misses our mark of 20%. Between cases that share an adatom or a substrate and differ by over 0.1 eV, it has the right order in 169 of 186 pairs, with a mean error of 47% of the mean difference. The measurements have errors too, and those of different laboratories sometimes differ severalfold. On the 67 that all three have, the median errors are 25% in r²SCAN+rVV10, 26% in PBEsol and 19% in RPBE.", "Against 26 measured adsorption energies of metal atoms, nearly all on metals, r²SCAN+rVV10's median error is 26% (0.53 eV; always guessing the measured median gives 15%), and it binds too strongly in 21. That misses our mark of 10%.", "A harder search from other starts, begun on another potential, was made for 24 random cases of this sort. It changed none of 31 barriers by over 0.03 eV, and 2 more had a value in only one of the searches. Rearranged structures are only met by chance, and it met one over 0.1 eV below the usual search's lowest in 1 of those cases. In one its lowest site was 1.6 eV (20%) higher.", "In 15 random cases on flat metals, two more layers with a finer k-mesh and more vacuum changed barriers by a mean of 0.01 eV (2% of their mean size) and at most 0.03 eV, and adsorption energies by a mean of 0.04 eV (1% or less of their mean size) and at most 0.14 eV. In 1 case the larger cell gave no barrier. In one more the two cells' lowest sites were unlike structures, 2.8 eV apart.", "In 11 random cases on flat metals, a wider cell changed barriers by a mean of 0.01 eV (3% of their mean size) and at most 0.07 eV, and adsorption energies by a mean of 0.04 eV (1% of their mean size) and at most 0.11 eV. In one more the two cells' lowest sites were unlike structures, 1.1 eV apart."], "meanings": "An adsorption energy is from the clean slab and the free atom, and is negative where the atom binds. A barrier for hopping is the highest saddle on the lowest route that was found from the adatom's lowest site to a copy of it, less that site's energy. A structure counts as rearranged, and not as a site, if an atom of the slab has left its place, or if the adatom lies over 2 Å below where it would touch the slab from above (by covalent radii).", "energies_eV": {"barrier for hopping, in the easiest direction": {"r²SCAN+rVV10": 0.285, "PBEsol": 0.223, "RPBE": 0.134}, "adsorption energy": {"r²SCAN+rVV10": -3.841, "PBEsol": -4.066, "RPBE": -3.399}}, "agreement_between_methods": ["The barrier for hopping spans 0.151 eV among these 3 methods, or 71% of their mean size.", "The adsorption energy spans 0.667 eV among these 3 methods, or 18% of their mean size.", "They agree on the sign of each energy that more than one of them gives."], "rates_per_second": {"about": "At 25, 100, 250 and 400 °C, for crossing one copy of that saddle from the site that its barrier counts from, by transition-state theory with no tunnelling or recrossing. Every method takes r²SCAN+rVV10's prefactors, which treat the adatom alone, on a held slab, as a quantum harmonic oscillator. The prefactors haven't been checked against measurements, and an error of 0.1 eV in a barrier changes a rate 49-fold at 25 °C and 5.6-fold at 400 °C.", "hopping, in the easiest direction": {"prefactor": "9.0e12, 9.0e12, 9.1e12, 9.1e12 (from vibrations of 4.3, 7.8 and 11.7 THz at the site, and 2.8 and 15.1 THz across the saddle)", "note": "The barrier is under 3 kT from 250 °C in RPBE. The motion is then no longer by separate hops, and the rate is only a scale.", "r²SCAN+rVV10": "1.4e8, 1.3e9, 1.6e10, 6.7e10", "PBEsol": "1.5e9, 8.8e9, 6.4e10, 1.9e11", "RPBE": "4.9e10, 1.4e11, 4.6e11, 9.0e11", "fastest_over_slowest": "3.6e2, 1.1e2, 28, 14"}}, "routes_in_r²SCAN+rVV10": {"barrier for hopping, in the easiest direction": "Routes of this height span the whole plane. On the corrected potential one of them has 2 moves, of 1.4 and 1.4 Å, and advances by (2.7, 0.0) Å."}, "sites_and_saddles_in_r²SCAN+rVV10": {"lowest site": {"place": "a bridge", "nearest_neighbours_A": "2 Ir at 2.10", "height_over_the_clean_slab's_outermost_atom_A": 1.59, "most_displaced_atom_of_the_slab": "Ir, by 0.12 Å", "adatom's_Bader_charge_e": -0.61, "adatom's_Hirshfeld_moment_muB": 0.0, "change_in_the_work_function_eV": 0.09, "atoms_around_the_adatom_A": "F 0.00 0.00 0.00; Ir 1.45 0.00 -1.52; Ir -1.45 0.00 -1.52; Ir -1.36 2.73 -1.59; Ir 1.36 2.74 -1.59; Ir 1.36 -2.74 -1.59; Ir -1.36 -2.74 -1.59; Ir 0.00 1.35 -3.37; Ir 0.00 -1.36 -3.37"}, "saddle of the hop": {"energy_over_the_lowest_site_eV": 0.285, "place": "0.7 Å from a bridge", "nearest_neighbours_A": "1 Ir at 1.95", "height_over_the_clean_slab's_outermost_atom_A": 1.9, "most_displaced_atom_of_the_slab": "Ir, by 0.08 Å", "adatom's_Bader_charge_e": -0.6, "adatom's_Hirshfeld_moment_muB": 0.0, "change_in_the_work_function_eV": 0.22, "adatom's_rough_share_of_the_motion_along_the_path": 0.96, "atoms_around_the_adatom_A": "F 0.00 0.00 0.00; Ir -0.71 0.00 -1.82; Ir 2.08 0.00 -1.88; Ir -0.68 2.74 -1.90; Ir -0.68 -2.75 -1.90; Ir 2.04 2.72 -1.90; Ir 2.04 -2.72 -1.90; Ir -3.42 0.00 -1.89; Ir 0.67 1.35 -3.69; Ir 0.67 -1.35 -3.69"}, "other site 1": {"energy_over_the_lowest_site_eV": 0.211, "place": "the site atop an atom", "nearest_neighbours_A": "1 Ir at 1.92", "height_over_the_clean_slab's_outermost_atom_A": 2.01, "most_displaced_atom_of_the_slab": "Ir, by 0.09 Å", "adatom's_Bader_charge_e": -0.58, "adatom's_Hirshfeld_moment_muB": 0.0, "change_in_the_work_function_eV": 0.25, "atoms_around_the_adatom_A": "F 0.00 0.00 0.00; Ir 0.00 0.00 -1.92; Ir 0.00 2.75 -2.01; Ir -2.75 0.00 -2.01; Ir 2.75 0.00 -2.01; Ir 0.00 -2.75 -2.01"}}, "clean_surface": {"work_function_eV": {"r²SCAN+rVV10": 5.73, "PBEsol": 5.68, "RPBE": 5.4}, "top_layer's_d_band_centre_from_the_Fermi_level_eV": {"r²SCAN+rVV10": {"Ir": -2.19}}}, "free_atom": {"moment_muB": {"r²SCAN+rVV10": 1.0, "PBEsol": 1.0, "RPBE": 1.0}}, "run_times": ["r²SCAN+rVV10 relaxation of a bulk metal in the DFT code (1 atoms): 12 s on 8 vCPUs (AMD EPYC).", "r²SCAN+rVV10 relaxation of a clean slab (80 atoms): 676 s on 16 vCPUs (AMD EPYC).", "search for sites and paths on the learned potential PET-MAD-S v1.6.0 (81 atoms): 51 s on 8 vCPUs (Intel Xeon).", "r²SCAN+rVV10 single points that steer the search in the DFT code (81 atoms): 22 s on one H100.", "search for sites and paths on the learned potential PET-MAD-S v1.6.0, corrected to the DFT points so far, 2 runs (81 atoms): 136 to 288 s each on 8 vCPUs (AMD EPYC, Intel Xeon).", "r²SCAN+rVV10 points that settle a minimum, and its search for lower states, in the DFT code, 2 runs (81 atoms): 58 to 59 s each on one H100.", "r²SCAN+rVV10 points that settle a saddle, and its search for lower states, in the DFT code (81 atoms): 95 s on one H100.", "r²SCAN+rVV10 single point of a clean slab, with the search for lower states, in the DFT code (80 atoms): 773 s on 16 vCPUs (AMD EPYC).", "r²SCAN+rVV10 states of a free atom in the DFT code (1 atoms): 36 s on 8 vCPUs (AMD EPYC).", "r²SCAN+rVV10 single points for the adatom's vibrations in the DFT code, 2 runs (81 atoms): 27 to 32 s each on one H100.", "PBEsol relaxation of a bulk metal in the DFT code (1 atoms): 8 s on 8 vCPUs (AMD EPYC).", "PBEsol relaxation of a clean slab, 2 runs (80 atoms): 42 to 250 s each on 16 vCPUs (AMD EPYC).", "PBEsol single point of a clean slab, with the search for lower states, in the DFT code (80 atoms): 619 s on 16 vCPUs (Intel Xeon 6975P-C).", "PBEsol states of a free atom in the DFT code (1 atoms): 11 s on 8 vCPUs (AMD EPYC).", "PBEsol points that settle a minimum, and its search for lower states, in the DFT code, 2 runs (81 atoms): 37 to 39 s each on one H100.", "PBEsol points that settle a saddle, and its search for lower states, in the DFT code (81 atoms): 52 s on one H100.", "RPBE relaxation of a bulk metal in the DFT code (1 atoms): 9 s on 8 vCPUs (AMD EPYC).", "RPBE relaxation of a clean slab, 2 runs (80 atoms): 30 to 284 s each on 16 vCPUs (AMD EPYC).", "RPBE single point of a clean slab, with the search for lower states, in the DFT code (80 atoms): 681 s on 16 vCPUs (Intel Xeon 6975P-C).", "RPBE states of a free atom in the DFT code (1 atoms): 22 s on 8 vCPUs (AMD EPYC 9755).", "RPBE points that settle a minimum, and its search for lower states, in the DFT code, 2 runs (81 atoms): 33 to 42 s each on one H100.", "RPBE points that settle a saddle, and its search for lower states, in the DFT code (81 atoms): 42 s on one H100."]}